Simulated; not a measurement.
{"formula": "NaLiThBr6", "space_group": "P-31c", "property": "orbital make-up of the electronic states", "method": {"name": "r²SCAN+rVV10, with Löwdin's projections of the states", "program": "our DFT code", "known_error": "In our tests on 61 crystals, our DFT code and VASP agreed within 0.05 eV on a centre and 1 point on a share nine times in ten, but another choice of orbitals often changes a share by 10 to 60% of itself, and typically moves a centre by 0.1 eV, or by 0.3 for an early metal's d and 0.7 for a metal's p."}, "notes": ["Our DFT code projects the states on free atoms' orbitals, made orthogonal by Löwdin's method, and our own script averages over energy, so counts and shares are approximate.", "A shell's centre is the mean energy of the middle 80% of its filled states, over all its element's atoms, and its marks are the means around their 10% and 90% points. Its count includes its share of the bonds, so a formally empty shell has one too.", "Energies are from the valence-band top, and states are counted down to −12 eV, or −17 for Th 6d and Br 4p. A shell may have gaps between its marks, so its centre is a mean and needn't be a level. Weight in a distant band can pull a mark far out, and the centre too.", "The shares of the highest filled and the lowest empty state are means over any states that are degenerate with them. Those within 0.3 eV can differ, since a flatter band nearby can outweigh that state.", "In reality the 5f states of Th are much changed by spin–orbit coupling and by correlation, which are left out, so their figures are only a rough guide.", "The rest of the states lies in shells that aren't named, such as most elements' outer s, or in no orbital, as between the atoms. Most metals' empty p shells aren't projected on, so their neighbours' counts and shares take in part of that weight.", "The d shell of Th is wide enough to take in part of the neighbours' states, so its weight in the filled states can be too high.", "The f shell of Th is empty in the free atom, so its count is mixed in from other states, and its weight in the filled states depends much on the projection.", "r²SCAN puts the empty f levels of Th too low, so their share of the lowest empty states can be too high.", "These states are calculated without spin–orbit coupling, which would split Br 4p, Th 5f and Th 6d.", "The remaining notes are on the crystal's structure and ground state.", "The gap of a halide in r²SCAN+rVV10 is typically 25 to 35% too narrow, by our tests.", "With spin–orbit coupling a gap in r²SCAN+rVV10 is usually too narrow, so it needn't be nearer the real one than the gap without."], "values": {"filled_shells": {"Th 6d": {"electrons_per_atom": 2.1, "centre_eV": null, "lower_mark_eV": null, "upper_mark_eV": -0.8}, "Th 5f": {"electrons_per_atom": 0.6, "centre_eV": -0.72, "lower_mark_eV": -1.5, "upper_mark_eV": -0.2}, "Br 4p": {"electrons_per_atom": 5.4, "centre_eV": -1.09, "lower_mark_eV": -2.3, "upper_mark_eV": -0.2}}, "shares_within_0.3_eV_of_the_valence_band_top_percent": {"Br 4p": 97, "Th 5f": 2, "Th 6d": 1, "the rest": 1}, "shares_within_0.3_eV_of_the_conduction_band_bottom_percent": {"Th 5f": 94, "Br 4p": 3, "Th 6d": 1, "the rest": 2}, "shares_of_the_highest_filled_state_percent": {"Br 4p": 97, "Th 5f": 2, "Th 6d": 1}, "shares_of_the_lowest_empty_state_percent": {"Th 5f": 98, "the rest": 1}}, "structure": {"cell": {"a": 7.026, "c": 12.985}, "sites": [["Na", "2b", 0, 0, 0], ["Li", "2c", "1/3", "2/3", 0.25], ["Th", "2d", "2/3", "1/3", 0.25], ["Br", "12i", 0.0111, 0.3537, 0.1271]], "relaxed_in": "r²SCAN+rVV10", "starting_structure": "a calculated one from the Alexandria database"}, "ground_state": {"method": "r²SCAN+rVV10", "program": "our DFT code", "energy_above_hull_meV_per_atom": 21, "magnetic_order": "none"}, "notes_on_the_results": {"notes": ["Part of Th 6d lies far down, among the s bands, which pull its lower mark down to −13.3 eV, and can pull its centre too, which comes out at −3.10 eV, so neither is given as a value."]}, "run_times": {"this_property": ["Our DFT code, r²SCAN+rVV10 single point with density of states (18 atoms, 48 k-points, 405-point k-mesh for the density of states): 39 s on 16 vCPUs (Intel Xeon)."]}}